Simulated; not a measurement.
{"formula": "Ca2Ni4Ge3Sb", "space_group": "P-4m2", "property": "optical response and colour of a metal", "method": {"name": "r²SCAN", "program": "dft", "known_error": "In our tests on 21 metals, its reflectance near 633 nm missed the measured one by 4 percentage points in the median, but by 19 to 28 in copper, TiN and AuAl₂, and in an earlier test by 38 in VN."}, "notes": ["The spectrum is that of independent particles, without local fields or spin–orbit coupling. The free electrons' damping isn't calculated, but taken as 0.1 eV. The transitions between bands are smeared by 0.1 eV, and their lifetimes, which would smooth peaks and dips, are left out.", "A reflectance is a flat surface's at normal incidence, and the colour is that of its mirror reflection in daylight. They and ε are means over polarisations. The film is free-standing and has that mean ε, and the sunlight is AM1.5G. The sphere is far smaller than the wavelength, and a value for a range is a mean over photon energy. The dip is the lowest clear local minimum from 390 to 750 nm, and its place is only rough.", "The lowest plasmon is taken as the first energy at which ε₁ rises through zero with an ε₂ under 2, or under 5 if that zero is sharp. The strongest peak of energy loss can lie far higher. Over 8 eV ε₁ often grazes zero, so the plasmon can be many eV wide, and another zero could have counted. Its energy hasn't been tested against measurement."], "structure": {"cell": {"a": 4.18, "c": 9.737}, "sites": [["Ca", "2g", 0, 0.5, 0.2389], ["Ni", "1a", 0, 0, 0], ["Ni", "1b", 0.5, 0.5, 0], ["Ni", "2g", 0, 0.5, 0.6379], ["Ge", "1c", 0.5, 0.5, 0.5], ["Ge", "2g", 0, 0.5, 0.8818], ["Sb", "1d", 0, 0, 0.5]], "relaxed_in": "r²SCAN", "starting_structure": "a calculated one from the Alexandria database"}, "values": {"unscreened_plasma_energy_of_free_electrons_eV": 4.55, "least_unscreened_plasma_energy_over_polarisations_eV": 2.5, "polarisation_of_plasmon_and_onset": "across c", "lowest_plasmon_eV": 15.4, "interband_onset_eV": null, "reflectance_percent": {"450 nm": 35, "550 nm": 50, "633 nm": 56, "650 nm": 57}, "permittivity_at_633_nm": {"ε1": -5.2, "ε2": 11}, "dip_in_reflectance": {"wavelength_nm": 430, "reflectance_percent": 34}, "interband_ε2": {"0.5 eV": 34, "0.75 eV": 55, "1 eV": 41, "1.25 eV": 29, "1.5 eV": 15, "2 eV": 10, "3 eV": 8.3, "5 eV": 8.5}, "plasmonic_quality_−ε1/ε2_at_633_nm": 0.49, "colour_CIELAB": {"L*": 76, "a*": 0, "b*": 15, "C*": 15}, "sunlight_absorbed_by_an_opaque_piece_percent": 39, "daylight_through_a_10_nm_film_percent": 41, "width_of_hyperbolic_range_eV": 0.1, "absorption_of_a_small_sphere_in_water_um2_per_um3": {"400 to 700 nm": 26, "700 to 1350 nm": 5.6}, "mean_interband_ε2_from_800_to_2500_nm": 37}, "ground_state": {"method": "r²SCAN", "program": "dft", "energy_above_hull_meV_per_atom": 82, "magnetic_order": "none"}, "notes_on_the_results": {"notes": ["The free electrons' plasma energy is 4.55 eV (5.3 across c and 2.5 along c). The plasmon is given for light polarised across c, where the crystal conducts best. That polarisation's ε₁ first rises through zero at 2.67 eV, but with an ε₂ of 8.1 that is too damped to count as a plasmon. The lowest zero that is sharp, or has little loss, is the plasmon at 15.40 eV.", "Up to 8 eV, the mean ε₂ of the transitions between bands has local peaks of 57 at 0.8 eV, 10 at 4.7 eV and 7.3 at 6.6 eV. For light polarised across c, the ε₂ of the transitions between bands is already over 1 at 0.3 eV, the lowest energy that is looked at, so no onset is given. A clear window, in which it stays under 1 just above the plasmon, is looked for only where the plasmon lies under 5 eV.", "At 633 nm, depending on the polarisation, it reflects 53% across c and 61% along c, a contrast of 9 points by the unrounded values.", "Between 0.5 and 5 eV, a small sphere of it in water absorbs with its most prominent peak at 2.66 eV, where its cross-section for each volume is 33 μm² per μm³ and ε is −1.1 + 6.1i for the polarisation that absorbs most. By 5 eV that cross-section has risen further, to 60. The sphere's plasmon needs ε₁ near −3.5 and a small ε₂.", "From 0.53 eV to 0.63 eV the crystal is hyperbolic: ε₁ is negative for one polarisation and positive for another, and in both larger in size than ε₂. The loss matters least at 0.56 eV, where ε is −70 + 50i across c and 45 + 40i along c. Its lower end is set by the positive ε₁, and just beyond it ε is 35 + 36i along c. Its upper end is set by the positive ε₁, and just beyond it ε is 57 + 59i along c."]}, "run_times": {"this_property": ["r²SCAN single point with independent-particle optics (10 atoms, 384 k-points, 192-point k-mesh for the optics, 159 bands, k·p interpolation between the k-points): 1.9 min on 4 vCPUs (AMD EPYC)."]}}